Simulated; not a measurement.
{"formula": "Cs3Sb2(NO3)3F6", "space_group": "C2/c", "property": "surface energy and band edges", "of": {"face": "(2 0 -1)", "terminations": ["O, with F at 0.20 Å, OF at 0.60 Å, NF (out of NOF) at 0.89 Å and CsO at 1.53 Å beneath it as cut", "O (out of NOF), with NO at 1.01 Å beneath it as cut"]}, "method": {"name": "r²SCAN on a slab", "program": "dft"}, "notes": ["The cut isn't flat, but goes round some atoms.", "The slab's two sides differ, so its energy and stress are their means, and any pair of numbers is in the order of the terminations.", "The slab is bare and stoichiometric. A learned potential (PET-OMat) chose its cut.", "The values leave out spin–orbit coupling.", "The remaining notes are on the crystal's structure and ground state.", "The gap in r²SCAN is typically 20 to 30% too narrow, by our tests."], "caution": "Some of these results are doubtful; see the notes after them.", "structure": {"cell": {"a": 22.103, "b": 7.617, "c": 9.897, "beta": 90.56}, "sites": [["Cs", "4a", 0, 0, 0], ["Cs", "8f", 0.1868, 0.1312, 0.3442], ["Sb", "8f", 0.1145, 0.3529, 0.7201], ["N", "4e", 0, 0.3868, 0.25], ["N", "8f", 0.1872, 0.3676, 0.9941], ["O", "4e", 0, 0.5556, 0.25], ["O", "8f", 0.0439, 0.3082, 0.2016], ["O", "8f", 0.1525, 0.2444, 0.9575], ["O", "8f", 0.1928, 0.4031, 0.1173], ["O", "8f", 0.2149, 0.4545, 0.9079], ["F", "8f", 0.073, 0.1281, 0.7496], ["F", "8f", 0.0892, 0.3351, 0.5296], ["F", "8f", 0.1833, 0.2078, 0.6625]], "relaxed_in": "r²SCAN", "starting_structure": "a measured one from the Crystallography Open Database", "slab": {"atoms": 138, "thickness_A": 22.2, "surface_cell": {"a": 7.62, "b": 15.25, "gamma": 75.5}}}, "values": {"mean_surface_energy_J_per_m2": null, "ionisation_energy_eV": null, "electron_affinity_eV": null}, "ground_state": {"method": "r²SCAN", "program": "dft", "energy_above_hull_meV_per_atom": 87, "magnetic_order": "none"}, "notes_on_the_results": {"notes": ["As cut, the slab has an electric field inside, from a polar cut or from charge that passes between its sides, and it wasn't relaxed. Another termination of this face needn't have one. Such a field tilts a slab's levels, and makes its energy depend on its thickness. So its figures are unreliable, and none is given as a value.", "The cut breaks 7.1 Cs–F (3.12 to 3.24 Å) and 7.1 Cs–O (3.06 to 3.88 Å) bonds per nm², besides 2.7 Cs–O (3.90 to 3.99 Å) and 2.7 Sb–O (2.64 to 2.74 Å) contacts, for the two new faces together."], "on_the_method": {"known_error": "None applies, since it gives no value."}}, "run_times": {"this_property": ["The learned potential PET-OMat, first guess at the structure, which DFT may not use (46 atoms): 14 s on 4 vCPUs (AMD EPYC).", "The learned potential PET-OMat, screening and relaxations of candidate slabs, 7 runs: from 16 s (at most 128 atoms) to 16 min (at most 200 atoms, 8 faces) on 16 vCPUs, summing to 46 min.", "r²SCAN relaxation in a fixed cell, 2 runs (6 k-points, cell with vacuum): 63 s (46 atoms, 8 steps) and 2.2 min (92 atoms, 6 steps) on 16 vCPUs (Intel Xeon).", "r²SCAN single point, 19 runs: from 11 s (46 atoms, 24 k-points) to 25 min (138 atoms, 40 k-points, cell with vacuum) on 16 vCPUs, summing to 94 min.", "r²SCAN single point (46 atoms, 4 k-points, cell with vacuum): 26 s on 4 vCPUs (AMD EPYC).", "r²SCAN single point with band energies, 2 runs: 13 s (46 atoms, 15 k-points, bands at 1 k-point) and 70 s (92 atoms, 9 k-points, bands at 14 k-points, cell with vacuum) on 16 vCPUs (Intel Xeon).", "r²SCAN single point with band energies (46 atoms, 6 k-points, bands at 1 k-point): 13 s on 4 vCPUs (AMD EPYC).", "HSE06 single point with band energies (46 atoms, 6 k-points, bands at 2 k-points): 27 s on 32 vCPUs (AMD EPYC).", "HSE06 single point (46 atoms, 4 k-points, cell with vacuum): 1.8 min on 16 vCPUs (Intel Xeon).", "Together these used 39 vCPU-hours.", "These runs were for 6 cuts of its faces together."]}}